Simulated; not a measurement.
{"formula": "Na3GdCl6", "space_group": "R3", "property": "electric field gradients and quadrupole couplings", "method": {"name": "r²SCAN+rVV10", "program": "dft", "known_error": "In our tests on 74 crystals, none a known magnet or with a U, 83 quadrupole couplings lay typically 10% from the measured ones, but small ones can be far off, and in four salts with nearly degenerate d orbitals Fe's Mössbauer splittings were mostly 1.6 to 3 times too large."}, "notes": ["The gradients are for atoms at rest. Vzz is the tensor's principal value of largest size. A coupling is the size of eQVzz/h, for the isotope's tabulated quadrupole moment Q (Stone, IAEA, INDC(NDS)-0833, 2021). A site's number counts its element's sites in the structure's order.", "Spin–orbit coupling is left out, which can move the gradients at and beside Gd. In our tests it moved some heavy elements' by next to nothing, and Bi's in Bi₂Se₃ by over half.", "The gradient at Gd is less sure than the known error says: in our tests on three metals, Gd's was 0.4 to 1.6 times the measured one.", "The gradients are those of the magnetic state, whose order, uneven filling of the orbitals or slight distortion can give a site a gradient or an asymmetry that the structure's symmetry forbids. Where it makes a site's atoms differ, the largest is given. An NQR line leaves out the hyperfine field of that order, which would split it.", "The remaining notes are on the crystal's structure and ground state.", "The gap of a halide in r²SCAN+rVV10 is typically 25 to 35% too narrow, by our tests.", "r²SCAN+rVV10 can choose the wrong magnetic order, or give one to a crystal that really has none."], "caution": "The crystal's structure or ground state is in some doubt; see the notes after the results.", "values": {"sites": {"Na1": {"Vzz_1e21_V_per_m2": 0.184, "asymmetry": 0.0, "isotope": "23Na", "quadrupole_coupling_size_MHz": 0.463, "highest_NQR_line_MHz": 0.231}, "Na2": {"Vzz_1e21_V_per_m2": 0.131, "asymmetry": 0.0, "isotope": "23Na", "quadrupole_coupling_size_MHz": 0.329, "highest_NQR_line_MHz": 0.165}, "Na3": {"Vzz_1e21_V_per_m2": 0.21, "asymmetry": 0.0, "isotope": "23Na", "quadrupole_coupling_size_MHz": 0.518, "highest_NQR_line_MHz": 0.259}, "Gd": {"Vzz_1e21_V_per_m2": 0.65, "asymmetry": 0.0, "isotope": "155Gd", "quadrupole_coupling_size_MHz": 20.1, "highest_NQR_line_MHz": 10.0}, "Cl1": {"Vzz_1e21_V_per_m2": 3.2, "asymmetry": 0.71, "Vzz_axis": "towards a neighbouring Gd", "isotope": "35Cl", "quadrupole_coupling_size_MHz": 6.32, "highest_NQR_line_MHz": 3.41}, "Cl2": {"Vzz_1e21_V_per_m2": 3.11, "asymmetry": 0.75, "Vzz_axis": "towards a neighbouring Gd", "isotope": "35Cl", "quadrupole_coupling_size_MHz": 6.13, "highest_NQR_line_MHz": 3.34}}}, "structure": {"cell": {"a": 6.912, "c": 18.623}, "sites": [["Na", "3a", 0, 0, 0], ["Na", "3a", 0, 0, 0.199], ["Na", "3a", 0, 0, 0.4947], ["Gd", "3a", 0, 0, 0.6926], ["Cl", "9b", 0.0314, 0.3454, 0.7657], ["Cl", "9b", 0.0336, 0.6683, 0.2676]], "relaxed_in": "r²SCAN+rVV10", "starting_structure": "a guess, made by putting other elements into another crystal's structure, and relaxing or resizing it with learned potentials"}, "ground_state": {"method": "r²SCAN+rVV10", "program": "dft", "energy_above_hull_meV_per_atom": 15, "magnetic_order": "ferromagnetic", "kind_of_order_is_decided_in_this_method": false}, "notes_on_the_results": {"notes": ["By Löwdin's projections, Cl1's p orbital along the axis of Vzz holds 1.82 electrons, and the two across it 1.90 each on average; Cl2's p orbital along the axis of Vzz holds 1.82 electrons, and the two across it 1.90 each on average. These counts move charge from anions to cations, so they compare only between sites with like neighbours, and to about 0.03 electron. In our tests an imbalance of under 0.2 electron followed the gradient poorly.", "The remaining notes are on the crystal's structure and ground state.", "The magnetic order is undecided, since the lowest states are too close to rank with confidence."]}, "run_times": {"this_property": ["r²SCAN+rVV10 single point with electric field gradients (10 atoms, 200 k-points, spin-polarised): 31 s on 16 vCPUs (AMD EPYC).", "r²SCAN+rVV10 single point (10 atoms, 200 k-points, spin-polarised): 54 s on 16 vCPUs (Intel Xeon).", "Together these used 23 vCPU-minutes."]}}